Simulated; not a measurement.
{"material": "amorphous Ta₀.₇Sc₀.₃O₂.₂ on 4H-SiC", "family": "amorphous insulators on GaN and silicon carbide", "design": {"channel": "4H-SiC", "host": "Ta", "guest": "Sc", "share": 0.3, "nitrogen": 0}, "what": "one periodic stack of amorphous Ta₀.₇Sc₀.₃O₂.₂ and 4H-SiC(0001), with two interfaces", "formula": "Sc9Ta21C120H24O78Si120", "method": "Quenched from the melt with the learned potential PET-MAD, and partly relaxed in r²SCAN with the channel's inner planes held. The barriers use this stack's line-up, HSE06 edges for the channel, and dielectric-dependent PBE0 edges for the vibrating glass. The channel is two mirrored halves, whose backs are capped with hydrogen and face each other across a gap.", "check_against_measurements": {"summary": "Barriers for holes were compared with 18 photoemission values from three groups, mostly of simple oxides on GaN. A change of insulator within one group's values was 0.63 eV off, against 1.03 eV for predicting no change, but among the metal oxides alone it was hardly better than predicting no change. Barriers for electrons failed the same check (1.6 eV off, no better than no change), and oxynitrides, the interface's own dipole and the other properties are unchecked.", "properties": {"barrier for holes": {"bar": "missed, with an error in a change of 0.63 eV, where 0.5 was allowed and predicting no change gives 1.03", "least_change_taken_as_resolved": "0.65 eV"}}, "failed": {"barrier for electrons": "an error in a change of 1.63 eV, against a bar of 0.50 and 1.60 for predicting no change"}}, "known_limit": "Against 12 measured cases on GaN and SiC, ten of this method's conduction edges were within about 0.8 eV, as often high as low. MgO's was about 3 eV too low, and that of an oxide of Al and Ti 1.5 eV too high. So a change in the barrier for electrons between insulators was no better than predicting none.", "caveats": ["By our own rule, a cell is partly crystallised if its cations' strongest Bragg peak is over half a perfect crystal's. Glassy ones have 0.15 to 0.4 of it, and some lie between.", "The hybrid's gaps of these glasses can miss those of real films by about 2 eV either way. Silica's is 9.9 eV against a measured 8.9 (Afanas'ev and Stesmans, 2000), and MgO's barriers on GaN are 2.3 eV for holes and 0.1 for electrons, against a measured 1.2 and 2.8 (Supardan and colleagues, 2019)."], "quench_ps": 14.1, "partly_crystallised": false, "strongest_bragg_peak_of_the_cations": 0.329, "barriers_ev": {"electrons": 0.468, "holes": 2.224}, "r2scan_gap_at_one_k_point_ev": 1.762, "largest_force_left_ev_angstrom": 0.393, "structure_from_learned_potential": {"lattice_angstrom": [[9.228, 5.328, 0.0], [-9.228, 5.328, 0.0], [0.0, 0.0, 45.91]], "sites_fractional": [["Si", 0.0081, 0.5093, 0.5974], ["Si", 0.1658, 0.8339, 0.5956], ["Si", 0.9976, 0.0008, 0.5967], ["Si", 0.1657, 0.3321, 0.5973], ["Si", 0.3366, 0.6692, 0.5954], ["Si", 0.331, 0.1654, 0.5949], ["Si", 0.497, 0.4941, 0.5979], ["Si", 0.6638, 0.8351, 0.5985], ["Si", 0.501, 0.0011, 0.5961], ["Si", 0.6696, 0.3371, 0.5965], ["Si", 0.8312, 0.6709, 0.5974], ["Si", 0.8349, 0.1703, 0.5982], ["C", 0.1709, 0.6704, 0.582], ["C", 0.3339, 0.0001, 0.5829], ["C", 0.1638, 0.1664, 0.5825], ["C", 0.3327, 0.4982, 0.5839], ["C", 0.5023, 0.8362, 0.5825], ["C", 0.5006, 0.3328, 0.5826], ["C", 0.6621, 0.6664, 0.5845], ["C", 0.8305, 0.0011, 0.5839], ["C", 0.6686, 0.1689, 0.5836], ["C", 0.8372, 0.5058, 0.5841], ["C", 0.9981, 0.8348, 0.583], ["C", 0.0009, 0.3367, 0.5843], ["Si", 0.1673, 0.6671, 0.5416], ["Si", 0.3335, 0.9998, 0.5418], ["Si", 0.1657, 0.1666, 0.5418], ["Si", 0.3331, 0.4992, 0.5423], ["Si", 0.5009, 0.834, 0.5418], ["Si", 0.5003, 0.3336, 0.5419], ["Si", 0.6655, 0.6667, 0.5427], ["Si", 0.8323, 0.0, 0.5425], ["Si", 0.6673, 0.1669, 0.5423], ["Si", 0.8343, 0.5014, 0.5425], ["Si", 0.9993, 0.8334, 0.542], ["Si", 0.0, 0.3339, 0.5426], ["C", 0.1667, 0.5, 0.5285], ["C", 0.3333, 0.8333, 0.5285], ["C", 0.1667, 1.0, 0.5285], ["C", 0.3333, 0.3333, 0.5285], ["C", 0.5, 0.6667, 0.5285], ["C", 0.5, 0.1667, 0.5285], ["C", 0.6667, 0.5, 0.5285], ["C", 0.8333, 0.8333, 0.5285], ["C", 0.6667, 1.0, 0.5285], ["C", 0.8333, 0.3333, 0.5285], ["C", 0.0, 0.6667, 0.5285], ["C", 0.0, 0.1667, 0.5285], ["Si", 0.1667, 0.5, 0.4872], ["Si", 0.3333, 0.8333, 0.4872], ["Si", 0.1667, 1.0, 0.4872], ["Si", 0.3333, 0.3333, 0.4872], ["Si", 0.5, 0.6667, 0.4872], ["Si", 0.5, 0.1667, 0.4872], ["Si", 0.6667, 0.5, 0.4872], ["Si", 0.8333, 0.8333, 0.4872], ["Si", 0.6667, 1.0, 0.4872], ["Si", 0.8333, 0.3333, 0.4872], ["Si", 0.0, 0.6667, 0.4872], ["Si", 0.0, 0.1667, 0.4872], ["C", 0.1667, 0.6667, 0.4735], ["C", 0.3333, 0.0, 0.4735], ["C", 0.1667, 0.1667, 0.4735], ["C", 0.3333, 0.5, 0.4735], ["C", 0.5, 0.8333, 0.4735], ["C", 0.5, 0.3333, 0.4735], ["C", 0.6667, 0.6667, 0.4735], ["C", 0.8333, 0.0, 0.4735], ["C", 0.6667, 0.1667, 0.4735], ["C", 0.8333, 0.5, 0.4735], ["C", 0.0, 0.8333, 0.4735], ["C", 0.0, 0.3333, 0.4735], ["Si", 0.1667, 0.6667, 0.4324], ["Si", 0.3333, 0.0, 0.4324], ["Si", 0.1667, 0.1667, 0.4324], ["Si", 0.3333, 0.5, 0.4324], ["Si", 0.5, 0.8333, 0.4324], ["Si", 0.5, 0.3333, 0.4324], ["Si", 0.6667, 0.6667, 0.4324], ["Si", 0.8333, 0.0, 0.4324], ["Si", 0.6667, 0.1667, 0.4324], ["Si", 0.8333, 0.5, 0.4324], ["Si", 0.0, 0.8333, 0.4324], ["Si", 0.0, 0.3333, 0.4324], ["C", 1.0, 0.5, 0.4188], ["C", 0.1667, 0.8333, 0.4188], ["C", 0.0, 0.0, 0.4188], ["C", 0.1667, 0.3333, 0.4188], ["C", 0.3333, 0.6667, 0.4188], ["C", 0.3333, 0.1667, 0.4188], ["C", 0.5, 0.5, 0.4188], ["C", 0.6667, 0.8333, 0.4188], ["C", 0.5, 1.0, 0.4188], ["C", 0.6667, 0.3333, 0.4188], ["C", 0.8333, 0.6667, 0.4188], ["C", 0.8333, 0.1667, 0.4188], ["Si", 1.0, 0.5, 0.3775], ["Si", 0.1667, 0.8333, 0.3775], ["Si", 0.0, 0.0, 0.3775], ["Si", 0.1667, 0.3333, 0.3775], ["Si", 0.3333, 0.6667, 0.3775], ["Si", 0.3333, 0.1667, 0.3775], ["Si", 0.5, 0.5, 0.3775], ["Si", 0.6667, 0.8333, 0.3775], ["Si", 0.5, 1.0, 0.3775], ["Si", 0.6667, 0.3333, 0.3775], ["Si", 0.8333, 0.6667, 0.3775], ["Si", 0.8333, 0.1667, 0.3775], ["C", 0.1667, 0.6667, 0.3638], ["C", 0.3333, 0.0, 0.3638], ["C", 0.1667, 0.1667, 0.3638], ["C", 0.3333, 0.5, 0.3638], ["C", 0.5, 0.8333, 0.3638], ["C", 0.5, 0.3333, 0.3638], ["C", 0.6667, 0.6667, 0.3638], ["C", 0.8333, 0.0, 0.3638], ["C", 0.6667, 0.1667, 0.3638], ["C", 0.8333, 0.5, 0.3638], ["C", 0.0, 0.8333, 0.3638], ["C", 0.0, 0.3333, 0.3638], ["H", 0.1667, 0.6667, 0.3405], ["H", 0.3333, 0.0, 0.3405], ["H", 0.1667, 0.1667, 0.3405], ["H", 0.3333, 0.5, 0.3405], ["H", 0.5, 0.8333, 0.3405], ["H", 0.5, 0.3333, 0.3405], ["H", 0.6667, 0.6667, 0.3405], ["H", 0.8333, 0.0, 0.3405], ["H", 0.6667, 0.1667, 0.3405], ["H", 0.8333, 0.5, 0.3405], ["H", 0.0, 0.8333, 0.3405], ["H", 0.0, 0.3333, 0.3405], ["Si", 0.9984, 0.5013, 0.9997], ["Si", 0.1656, 0.8327, 0.9991], ["Si", 0.0011, 0.0037, 0.0007], ["Si", 0.1664, 0.3331, 0.9995], ["Si", 0.3329, 0.6702, 0.9999], ["Si", 0.3321, 0.1678, 0.9999], ["Si", 0.5008, 0.502, 0.9969], ["Si", 0.6686, 0.8389, 0.0002], ["Si", 0.5013, 0.0039, 0.9995], ["Si", 0.6695, 0.3354, 0.9999], ["Si", 0.8339, 0.6661, 0.9995], ["Si", 0.8353, 0.1679, 0.9997], ["C", 0.1654, 0.667, 0.0137], ["C", 0.3322, 0.001, 0.013], ["C", 0.1669, 0.1682, 0.0142], ["C", 0.3344, 0.5015, 0.0121], ["C", 0.5007, 0.8354, 0.0137], ["C", 0.5007, 0.3355, 0.0123], ["C", 0.6665, 0.6682, 0.012], ["C", 0.8349, 0.002, 0.0143], ["C", 0.6689, 0.1692, 0.0134], ["C", 0.8337, 0.5016, 0.0142], ["C", 0.9994, 0.835, 0.0131], ["C", 0.0012, 0.3357, 0.013], ["Si", 0.1664, 0.6667, 0.0547], ["Si", 0.333, 0.0001, 0.0544], ["Si", 0.1666, 0.1668, 0.055], ["Si", 0.3338, 0.5002, 0.0541], ["Si", 0.5001, 0.8337, 0.0547], ["Si", 0.5001, 0.334, 0.0542], ["Si", 0.6662, 0.6665, 0.0541], ["Si", 0.8336, 0.0003, 0.0551], ["Si", 0.6672, 0.1672, 0.0546], ["Si", 0.8336, 0.5003, 0.0549], ["Si", 0.9999, 0.8335, 0.0545], ["Si", 0.0003, 0.3339, 0.0545], ["C", 0.1667, 0.5, 0.0684], ["C", 0.3333, 0.8333, 0.0684], ["C", 0.1667, 1.0, 0.0684], ["C", 0.3333, 0.3333, 0.0684], ["C", 0.5, 0.6667, 0.0684], ["C", 0.5, 0.1667, 0.0684], ["C", 0.6667, 0.5, 0.0684], ["C", 0.8333, 0.8333, 0.0684], ["C", 0.6667, 1.0, 0.0684], ["C", 0.8333, 0.3333, 0.0684], ["C", 0.0, 0.6667, 0.0684], ["C", 0.0, 0.1667, 0.0684], ["Si", 0.1667, 0.5, 0.1097], ["Si", 0.3333, 0.8333, 0.1097], ["Si", 0.1667, 1.0, 0.1097], ["Si", 0.3333, 0.3333, 0.1097], ["Si", 0.5, 0.6667, 0.1097], ["Si", 0.5, 0.1667, 0.1097], ["Si", 0.6667, 0.5, 0.1097], ["Si", 0.8333, 0.8333, 0.1097], ["Si", 0.6667, 1.0, 0.1097], ["Si", 0.8333, 0.3333, 0.1097], ["Si", 0.0, 0.6667, 0.1097], ["Si", 0.0, 0.1667, 0.1097], ["C", 0.1667, 0.6667, 0.1234], ["C", 0.3333, 0.0, 0.1234], ["C", 0.1667, 0.1667, 0.1234], ["C", 0.3333, 0.5, 0.1234], ["C", 0.5, 0.8333, 0.1234], ["C", 0.5, 0.3333, 0.1234], ["C", 0.6667, 0.6667, 0.1234], ["C", 0.8333, 0.0, 0.1234], ["C", 0.6667, 0.1667, 0.1234], ["C", 0.8333, 0.5, 0.1234], ["C", 0.0, 0.8333, 0.1234], ["C", 0.0, 0.3333, 0.1234], ["Si", 0.1667, 0.6667, 0.1645], ["Si", 0.3333, 0.0, 0.1645], ["Si", 0.1667, 0.1667, 0.1645], ["Si", 0.3333, 0.5, 0.1645], ["Si", 0.5, 0.8333, 0.1645], ["Si", 0.5, 0.3333, 0.1645], ["Si", 0.6667, 0.6667, 0.1645], ["Si", 0.8333, 0.0, 0.1645], ["Si", 0.6667, 0.1667, 0.1645], ["Si", 0.8333, 0.5, 0.1645], ["Si", 0.0, 0.8333, 0.1645], ["Si", 0.0, 0.3333, 0.1645], ["C", 1.0, 0.5, 0.1781], ["C", 0.1667, 0.8333, 0.1781], ["C", 0.0, 0.0, 0.1781], ["C", 0.1667, 0.3333, 0.1781], ["C", 0.3333, 0.6667, 0.1781], ["C", 0.3333, 0.1667, 0.1781], ["C", 0.5, 0.5, 0.1781], ["C", 0.6667, 0.8333, 0.1781], ["C", 0.5, 1.0, 0.1781], ["C", 0.6667, 0.3333, 0.1781], ["C", 0.8333, 0.6667, 0.1781], ["C", 0.8333, 0.1667, 0.1781], ["Si", 1.0, 0.5, 0.2194], ["Si", 0.1667, 0.8333, 0.2194], ["Si", 0.0, 0.0, 0.2194], ["Si", 0.1667, 0.3333, 0.2194], ["Si", 0.3333, 0.6667, 0.2194], ["Si", 0.3333, 0.1667, 0.2194], ["Si", 0.5, 0.5, 0.2194], ["Si", 0.6667, 0.8333, 0.2194], ["Si", 0.5, 1.0, 0.2194], ["Si", 0.6667, 0.3333, 0.2194], ["Si", 0.8333, 0.6667, 0.2194], ["Si", 0.8333, 0.1667, 0.2194], ["C", 0.1667, 0.6667, 0.2331], ["C", 0.3333, 0.0, 0.2331], ["C", 0.1667, 0.1667, 0.2331], ["C", 0.3333, 0.5, 0.2331], ["C", 0.5, 0.8333, 0.2331], ["C", 0.5, 0.3333, 0.2331], ["C", 0.6667, 0.6667, 0.2331], ["C", 0.8333, 0.0, 0.2331], ["C", 0.6667, 0.1667, 0.2331], ["C", 0.8333, 0.5, 0.2331], ["C", 0.0, 0.8333, 0.2331], ["C", 0.0, 0.3333, 0.2331], ["H", 0.1667, 0.6667, 0.2564], ["H", 0.3333, 0.0, 0.2564], ["H", 0.1667, 0.1667, 0.2564], ["H", 0.3333, 0.5, 0.2564], ["H", 0.5, 0.8333, 0.2564], ["H", 0.5, 0.3333, 0.2564], ["H", 0.6667, 0.6667, 0.2564], ["H", 0.8333, 0.0, 0.2564], ["H", 0.6667, 0.1667, 0.2564], ["H", 0.8333, 0.5, 0.2564], ["H", 0.0, 0.8333, 0.2564], ["H", 0.0, 0.3333, 0.2564], ["O", 0.6982, 0.435, 0.7882], ["O", 0.3288, 0.682, 0.9644], ["O", 0.2806, 0.7749, 0.6731], ["Ta", 0.4773, 0.8219, 0.6599], ["O", 0.8322, 0.1925, 0.8594], ["O", 0.4876, 0.4668, 0.6337], ["O", 0.4733, 0.7158, 0.6926], ["O", 0.1507, 0.819, 0.9638], ["O", 0.0073, 0.8173, 0.6766], ["O", 0.9432, 0.2927, 0.8045], ["O", 0.2261, 0.7986, 0.8548], ["Ta", 0.8568, 0.8446, 0.6635], ["O", 0.7864, 0.0113, 0.8008], ["O", 0.7257, 0.2318, 0.7027], ["Ta", 0.9953, 0.3351, 0.8928], ["O", 0.2641, 0.6087, 0.8212], ["Sc", 0.2844, 0.701, 0.7157], ["Ta", 0.2191, 0.0441, 0.817], ["O", 0.3175, 0.1648, 0.6299], ["O", 0.4619, 0.8103, 0.7891], ["O", 0.4538, 0.4582, 0.6887], ["O", 0.7082, 0.697, 0.6849], ["Ta", 0.699, 0.7336, 0.851], ["O", 0.4961, 0.6865, 0.9199], ["Ta", 0.0733, 0.6866, 0.6622], ["Ta", 0.0021, 0.2031, 0.6639], ["O", 0.0735, 0.615, 0.7038], ["O", 0.1465, 0.4855, 0.9099], ["O", 0.0939, 0.3103, 0.8533], ["Ta", 0.1979, 0.1953, 0.9364], ["O", 0.9896, 0.5037, 0.9637], ["O", 0.2265, 0.0588, 0.8557], ["Ta", 0.3761, 0.8255, 0.8279], ["O", 0.9863, 0.6543, 0.9174], ["O", 0.8421, 0.3478, 0.9108], ["Ta", 0.9181, 0.1098, 0.8311], ["O", 0.3754, 0.9859, 0.8125], ["O", 0.4677, 0.1667, 0.7347], ["Ta", 0.4998, 0.5788, 0.7231], ["O", 0.6403, 0.7243, 0.7487], ["Sc", 0.9983, 0.832, 0.9373], ["O", 0.835, 0.9412, 0.8545], ["Ta", 0.825, 0.005, 0.9369], ["O", 0.6819, 0.5093, 0.9155], ["O", 0.3678, 0.207, 0.7917], ["O", 0.4877, 0.1051, 0.8807], ["Ta", 0.0838, 0.4557, 0.8304], ["O", 0.9351, 0.4439, 0.7484], ["O", 0.981, 0.998, 0.6322], ["O", 0.3619, 0.6839, 0.6304], ["O", 0.3167, 0.1733, 0.9641], ["O", 0.8447, 0.1801, 0.6344], ["Sc", 0.2911, 0.9704, 0.8889], ["O", 0.5044, 0.5035, 0.961], ["O", 0.499, 0.2596, 0.6732], ["Ta", 0.3524, 0.2977, 0.661], ["O", 0.6554, 0.838, 0.6354], ["O", 0.8752, 0.0162, 0.6809], ["O", 0.0125, 0.5038, 0.862], ["O", 0.8195, 0.683, 0.6331], ["Ta", 0.5107, 0.5272, 0.9185], ["Sc", 0.6343, 0.0603, 0.8761], ["Ta", 0.642, 0.8476, 0.7791], ["O", 0.6739, 0.9832, 0.7472], ["O", 0.1639, 0.3193, 0.6333], ["O", 0.0027, 0.01, 0.9637], ["O", 0.5573, 0.5939, 0.8747], ["O", 0.6477, 0.7231, 0.8118], ["O", 0.8698, 0.5178, 0.6696], ["O", 0.3339, 0.3442, 0.9124], ["Sc", 0.167, 0.656, 0.936], ["O", 0.1638, 0.0215, 0.9165], ["Sc", 0.6304, 0.1793, 0.6605], ["O", 0.1727, 0.2046, 0.6804], ["Sc", 0.0155, 0.6987, 0.8391], ["O", 0.3178, 0.8287, 0.9143], ["O", 0.166, 0.315, 0.9639], ["Ta", 0.8388, 0.378, 0.7829], ["O", 0.1533, 0.8255, 0.6305], ["O", 0.5039, 0.0072, 0.9647], ["O", 0.6763, 0.9977, 0.9139], ["O", 0.8516, 0.8677, 0.9173], ["Sc", 0.4839, 0.854, 0.9384], ["Ta", 0.5709, 0.0597, 0.7282], ["O", 0.8399, 0.6579, 0.9636], ["O", 0.5088, 0.9976, 0.6322], ["Ta", 0.8706, 0.4361, 0.7076], ["O", 0.6754, 0.3404, 0.6317], ["O", 0.0438, 0.5431, 0.6321], ["O", 0.9792, 0.5428, 0.8077], ["O", 0.0019, 0.1779, 0.9145], ["O", 0.3292, 0.5595, 0.7355], ["O", 0.0806, 0.1162, 0.8136], ["O", 0.3927, 0.8922, 0.7325], ["O", 0.671, 0.2104, 0.7661], ["O", 0.844, 0.1556, 0.9646], ["O", 0.5407, 0.8804, 0.8498], ["Ta", 0.8208, 0.485, 0.9361], ["Ta", 0.5209, 0.2941, 0.7665], ["O", 0.0782, 0.8535, 0.8094], ["O", 0.8299, 0.6728, 0.8515], ["O", 0.5564, 0.9927, 0.6856], ["O", 0.4864, 0.4291, 0.7482], ["O", 0.6892, 0.3525, 0.9644], ["Sc", 0.669, 0.5016, 0.6687], ["O", 0.9886, 0.3361, 0.6856], ["O", 0.6793, 0.861, 0.9642], ["O", 0.7259, 0.4768, 0.714]]}, "structure_after_r2scan": {"lattice_angstrom": [[9.228, 5.328, 0.0], [-9.228, 5.328, 0.0], [0.0, 0.0, 45.91]], "sites_fractional": [["Si", 0.0039, 0.5062, 0.5981], ["Si", 0.1637, 0.8311, 0.5964], ["Si", 0.9962, 0.998, 0.5971], ["Si", 0.1652, 0.3304, 0.5976], ["Si", 0.3344, 0.6663, 0.5957], ["Si", 0.3303, 0.1633, 0.5953], ["Si", 0.4957, 0.4925, 0.597], ["Si", 0.6625, 0.8326, 0.5987], ["Si", 0.4993, 0.999, 0.5962], ["Si", 0.6683, 0.3352, 0.5964], ["Si", 0.8295, 0.6679, 0.597], ["Si", 0.8341, 0.1678, 0.5984], ["C", 0.1682, 0.6672, 0.5828], ["C", 0.3319, 0.9975, 0.5833], ["C", 0.163, 0.1644, 0.583], ["C", 0.3312, 0.4966, 0.5838], ["C", 0.5005, 0.8338, 0.5829], ["C", 0.4994, 0.3305, 0.5825], ["C", 0.6614, 0.6649, 0.5843], ["C", 0.8298, 0.9991, 0.5842], ["C", 0.6676, 0.1669, 0.5839], ["C", 0.8352, 0.5033, 0.5839], ["C", 0.9972, 0.8328, 0.5833], ["C", 0.0001, 0.3353, 0.5849], ["Si", 0.1667, 0.6666, 0.5419], ["Si", 0.3331, 0.9992, 0.542], ["Si", 0.1655, 0.1661, 0.542], ["Si", 0.3327, 0.4989, 0.5422], ["Si", 0.5007, 0.8337, 0.5419], ["Si", 0.5, 0.3329, 0.5418], ["Si", 0.6654, 0.6665, 0.5425], ["Si", 0.8321, 0.9997, 0.5426], ["Si", 0.6671, 0.1666, 0.5423], ["Si", 0.8341, 0.501, 0.5424], ["Si", 0.9992, 0.8332, 0.5421], ["Si", 0.0, 0.3338, 0.5428], ["C", 0.1667, 0.5, 0.5285], ["C", 0.3333, 0.8333, 0.5285], ["C", 0.1667, 1.0, 0.5285], ["C", 0.3333, 0.3333, 0.5285], ["C", 0.5, 0.6667, 0.5285], ["C", 0.5, 0.1667, 0.5285], ["C", 0.6667, 0.5, 0.5285], ["C", 0.8333, 0.8333, 0.5285], ["C", 0.6667, 1.0, 0.5285], ["C", 0.8333, 0.3333, 0.5285], ["C", 0.0, 0.6667, 0.5285], ["C", 0.0, 0.1667, 0.5285], ["Si", 0.1667, 0.5, 0.4872], ["Si", 0.3333, 0.8333, 0.4872], ["Si", 0.1667, 1.0, 0.4872], ["Si", 0.3333, 0.3333, 0.4872], ["Si", 0.5, 0.6667, 0.4872], ["Si", 0.5, 0.1667, 0.4872], ["Si", 0.6667, 0.5, 0.4872], ["Si", 0.8333, 0.8333, 0.4872], ["Si", 0.6667, 1.0, 0.4872], ["Si", 0.8333, 0.3333, 0.4872], ["Si", 0.0, 0.6667, 0.4872], ["Si", 0.0, 0.1667, 0.4872], ["C", 0.1667, 0.6667, 0.4735], ["C", 0.3333, 0.0, 0.4735], ["C", 0.1667, 0.1667, 0.4735], ["C", 0.3333, 0.5, 0.4735], ["C", 0.5, 0.8333, 0.4735], ["C", 0.5, 0.3333, 0.4735], ["C", 0.6667, 0.6667, 0.4735], ["C", 0.8333, 0.0, 0.4735], ["C", 0.6667, 0.1667, 0.4735], ["C", 0.8333, 0.5, 0.4735], ["C", 0.0, 0.8333, 0.4735], ["C", 0.0, 0.3333, 0.4735], ["Si", 0.1667, 0.6667, 0.4324], ["Si", 0.3333, 0.0, 0.4324], ["Si", 0.1667, 0.1667, 0.4324], ["Si", 0.3333, 0.5, 0.4324], ["Si", 0.5, 0.8333, 0.4324], ["Si", 0.5, 0.3333, 0.4324], ["Si", 0.6667, 0.6667, 0.4324], ["Si", 0.8333, 0.0, 0.4324], ["Si", 0.6667, 0.1667, 0.4324], ["Si", 0.8333, 0.5, 0.4324], ["Si", 0.0, 0.8333, 0.4324], ["Si", 0.0, 0.3333, 0.4324], ["C", 1.0, 0.5, 0.4188], ["C", 0.1667, 0.8333, 0.4188], ["C", 0.0, 0.0, 0.4188], ["C", 0.1667, 0.3333, 0.4188], ["C", 0.3333, 0.6667, 0.4188], ["C", 0.3333, 0.1667, 0.4188], ["C", 0.5, 0.5, 0.4188], ["C", 0.6667, 0.8333, 0.4188], ["C", 0.5, 1.0, 0.4188], ["C", 0.6667, 0.3333, 0.4188], ["C", 0.8333, 0.6667, 0.4188], ["C", 0.8333, 0.1667, 0.4188], ["Si", 1.0, 0.5, 0.3775], ["Si", 0.1667, 0.8333, 0.3775], ["Si", 0.0, 0.0, 0.3775], ["Si", 0.1667, 0.3333, 0.3775], ["Si", 0.3333, 0.6667, 0.3775], ["Si", 0.3333, 0.1667, 0.3775], ["Si", 0.5, 0.5, 0.3775], ["Si", 0.6667, 0.8333, 0.3775], ["Si", 0.5, 1.0, 0.3775], ["Si", 0.6667, 0.3333, 0.3775], ["Si", 0.8333, 0.6667, 0.3775], ["Si", 0.8333, 0.1667, 0.3775], ["C", 0.1667, 0.6667, 0.3638], ["C", 0.3333, 0.0, 0.3638], ["C", 0.1667, 0.1667, 0.3638], ["C", 0.3333, 0.5, 0.3638], ["C", 0.5, 0.8333, 0.3638], ["C", 0.5, 0.3333, 0.3638], ["C", 0.6667, 0.6667, 0.3638], ["C", 0.8333, 0.0, 0.3638], ["C", 0.6667, 0.1667, 0.3638], ["C", 0.8333, 0.5, 0.3638], ["C", 0.0, 0.8333, 0.3638], ["C", 0.0, 0.3333, 0.3638], ["H", 0.1667, 0.6667, 0.3405], ["H", 0.3333, 0.0, 0.3405], ["H", 0.1667, 0.1667, 0.3405], ["H", 0.3333, 0.5, 0.3405], ["H", 0.5, 0.8333, 0.3405], ["H", 0.5, 0.3333, 0.3405], ["H", 0.6667, 0.6667, 0.3405], ["H", 0.8333, 0.0, 0.3405], ["H", 0.6667, 0.1667, 0.3405], ["H", 0.8333, 0.5, 0.3405], ["H", 0.0, 0.8333, 0.3405], ["H", 0.0, 0.3333, 0.3405], ["Si", 0.9989, 0.4994, 0.0001], ["Si", 0.1662, 0.8314, 0.9995], ["Si", 0.0015, 0.002, 0.0009], ["Si", 0.1669, 0.3315, 0.9998], ["Si", 0.3334, 0.669, 0.0002], ["Si", 0.3327, 0.1665, 0.0001], ["Si", 0.5016, 0.5011, 0.9974], ["Si", 0.6688, 0.8372, 0.0004], ["Si", 0.5014, 0.0022, 0.9997], ["Si", 0.6701, 0.3336, 0.0002], ["Si", 0.8342, 0.6639, 0.9996], ["Si", 0.8353, 0.1659, 0.0], ["C", 0.1659, 0.6657, 0.0139], ["C", 0.3327, 0.0, 0.0131], ["C", 0.1674, 0.1668, 0.0143], ["C", 0.3348, 0.5004, 0.0122], ["C", 0.5012, 0.8341, 0.0138], ["C", 0.5014, 0.3343, 0.0122], ["C", 0.6673, 0.6671, 0.0121], ["C", 0.8353, 0.0004, 0.0144], ["C", 0.669, 0.1675, 0.0136], ["C", 0.8341, 0.5, 0.0144], ["C", 0.9998, 0.8335, 0.0131], ["C", 0.0015, 0.3339, 0.0131], ["Si", 0.1663, 0.6664, 0.0547], ["Si", 0.333, 0.9998, 0.0544], ["Si", 0.1666, 0.1665, 0.055], ["Si", 0.3338, 0.5, 0.0541], ["Si", 0.5002, 0.8334, 0.0547], ["Si", 0.5002, 0.3336, 0.0542], ["Si", 0.6664, 0.6664, 0.0541], ["Si", 0.8336, 0.9999, 0.0551], ["Si", 0.6672, 0.1668, 0.0546], ["Si", 0.8336, 0.5001, 0.055], ["Si", 0.9998, 0.8332, 0.0546], ["Si", 0.0003, 0.3336, 0.0545], ["C", 0.1667, 0.5, 0.0684], ["C", 0.3333, 0.8333, 0.0684], ["C", 0.1667, 1.0, 0.0684], ["C", 0.3333, 0.3333, 0.0684], ["C", 0.5, 0.6667, 0.0684], ["C", 0.5, 0.1667, 0.0684], ["C", 0.6667, 0.5, 0.0684], ["C", 0.8333, 0.8333, 0.0684], ["C", 0.6667, 1.0, 0.0684], ["C", 0.8333, 0.3333, 0.0684], ["C", 0.0, 0.6667, 0.0684], ["C", 0.0, 0.1667, 0.0684], ["Si", 0.1667, 0.5, 0.1097], ["Si", 0.3333, 0.8333, 0.1097], ["Si", 0.1667, 1.0, 0.1097], ["Si", 0.3333, 0.3333, 0.1097], ["Si", 0.5, 0.6667, 0.1097], ["Si", 0.5, 0.1667, 0.1097], ["Si", 0.6667, 0.5, 0.1097], ["Si", 0.8333, 0.8333, 0.1097], ["Si", 0.6667, 1.0, 0.1097], ["Si", 0.8333, 0.3333, 0.1097], ["Si", 0.0, 0.6667, 0.1097], ["Si", 0.0, 0.1667, 0.1097], ["C", 0.1667, 0.6667, 0.1234], ["C", 0.3333, 0.0, 0.1234], ["C", 0.1667, 0.1667, 0.1234], ["C", 0.3333, 0.5, 0.1234], ["C", 0.5, 0.8333, 0.1234], ["C", 0.5, 0.3333, 0.1234], ["C", 0.6667, 0.6667, 0.1234], ["C", 0.8333, 0.0, 0.1234], ["C", 0.6667, 0.1667, 0.1234], ["C", 0.8333, 0.5, 0.1234], ["C", 0.0, 0.8333, 0.1234], ["C", 0.0, 0.3333, 0.1234], ["Si", 0.1667, 0.6667, 0.1645], ["Si", 0.3333, 0.0, 0.1645], ["Si", 0.1667, 0.1667, 0.1645], ["Si", 0.3333, 0.5, 0.1645], ["Si", 0.5, 0.8333, 0.1645], ["Si", 0.5, 0.3333, 0.1645], ["Si", 0.6667, 0.6667, 0.1645], ["Si", 0.8333, 0.0, 0.1645], ["Si", 0.6667, 0.1667, 0.1645], ["Si", 0.8333, 0.5, 0.1645], ["Si", 0.0, 0.8333, 0.1645], ["Si", 0.0, 0.3333, 0.1645], ["C", 1.0, 0.5, 0.1781], ["C", 0.1667, 0.8333, 0.1781], ["C", 0.0, 0.0, 0.1781], ["C", 0.1667, 0.3333, 0.1781], ["C", 0.3333, 0.6667, 0.1781], ["C", 0.3333, 0.1667, 0.1781], ["C", 0.5, 0.5, 0.1781], ["C", 0.6667, 0.8333, 0.1781], ["C", 0.5, 1.0, 0.1781], ["C", 0.6667, 0.3333, 0.1781], ["C", 0.8333, 0.6667, 0.1781], ["C", 0.8333, 0.1667, 0.1781], ["Si", 1.0, 0.5, 0.2194], ["Si", 0.1667, 0.8333, 0.2194], ["Si", 0.0, 0.0, 0.2194], ["Si", 0.1667, 0.3333, 0.2194], ["Si", 0.3333, 0.6667, 0.2194], ["Si", 0.3333, 0.1667, 0.2194], ["Si", 0.5, 0.5, 0.2194], ["Si", 0.6667, 0.8333, 0.2194], ["Si", 0.5, 1.0, 0.2194], ["Si", 0.6667, 0.3333, 0.2194], ["Si", 0.8333, 0.6667, 0.2194], ["Si", 0.8333, 0.1667, 0.2194], ["C", 0.1667, 0.6667, 0.2331], ["C", 0.3333, 0.0, 0.2331], ["C", 0.1667, 0.1667, 0.2331], ["C", 0.3333, 0.5, 0.2331], ["C", 0.5, 0.8333, 0.2331], ["C", 0.5, 0.3333, 0.2331], ["C", 0.6667, 0.6667, 0.2331], ["C", 0.8333, 0.0, 0.2331], ["C", 0.6667, 0.1667, 0.2331], ["C", 0.8333, 0.5, 0.2331], ["C", 0.0, 0.8333, 0.2331], ["C", 0.0, 0.3333, 0.2331], ["H", 0.1667, 0.6667, 0.2564], ["H", 0.3333, 0.0, 0.2564], ["H", 0.1667, 0.1667, 0.2564], ["H", 0.3333, 0.5, 0.2564], ["H", 0.5, 0.8333, 0.2564], ["H", 0.5, 0.3333, 0.2564], ["H", 0.6667, 0.6667, 0.2564], ["H", 0.8333, 0.0, 0.2564], ["H", 0.6667, 0.1667, 0.2564], ["H", 0.8333, 0.5, 0.2564], ["H", 0.0, 0.8333, 0.2564], ["H", 0.0, 0.3333, 0.2564], ["O", 0.7216, 0.4284, 0.7902], ["O", 0.3302, 0.6821, 0.9647], ["O", 0.2756, 0.7724, 0.6735], ["Ta", 0.4701, 0.8195, 0.6595], ["O", 0.8449, 0.1864, 0.8602], ["O", 0.4869, 0.4658, 0.6328], ["O", 0.4775, 0.7194, 0.692], ["O", 0.1516, 0.8173, 0.9642], ["O", 0.0007, 0.8132, 0.6774], ["O", 0.9533, 0.2873, 0.8058], ["O", 0.2358, 0.8048, 0.8544], ["Ta", 0.8487, 0.837, 0.6637], ["O", 0.8021, 0.0062, 0.8007], ["O", 0.727, 0.2264, 0.7013], ["Ta", 0.0023, 0.3331, 0.8925], ["O", 0.2872, 0.6135, 0.8251], ["Sc", 0.2853, 0.7009, 0.716], ["Ta", 0.2478, 0.0608, 0.8154], ["O", 0.3206, 0.162, 0.6305], ["O", 0.4796, 0.8133, 0.7911], ["O", 0.4477, 0.4567, 0.6871], ["O", 0.7058, 0.6835, 0.6857], ["Ta", 0.7206, 0.7309, 0.851], ["O", 0.4899, 0.6792, 0.9199], ["Ta", 0.0636, 0.6806, 0.6632], ["Ta", 0.998, 0.1922, 0.6638], ["O", 0.0731, 0.6078, 0.7035], ["O", 0.1487, 0.4816, 0.9109], ["O", 0.1059, 0.3092, 0.8543], ["Ta", 0.1985, 0.193, 0.9366], ["O", 0.9908, 0.5008, 0.964], ["O", 0.2573, 0.0759, 0.8539], ["Ta", 0.3938, 0.8328, 0.8294], ["O", 0.9872, 0.6495, 0.9181], ["O", 0.8424, 0.3391, 0.9099], ["Ta", 0.9328, 0.1087, 0.8312], ["O", 0.3964, 0.9935, 0.8133], ["O", 0.4816, 0.1654, 0.735], ["Ta", 0.5054, 0.5823, 0.722], ["O", 0.6463, 0.7176, 0.7485], ["Sc", 0.9996, 0.8276, 0.9376], ["O", 0.8553, 0.9375, 0.8542], ["Ta", 0.8268, 0.0025, 0.9372], ["O", 0.6833, 0.5034, 0.9166], ["O", 0.402, 0.2228, 0.7907], ["O", 0.4947, 0.1164, 0.8871], ["Ta", 0.1033, 0.4577, 0.8305], ["O", 0.9698, 0.4264, 0.7479], ["O", 0.9779, 0.9924, 0.6328], ["O", 0.3549, 0.676, 0.6309], ["O", 0.3167, 0.1705, 0.9643], ["O", 0.8446, 0.1757, 0.6348], ["Sc", 0.2966, 0.9736, 0.8894], ["O", 0.5064, 0.5032, 0.9613], ["O", 0.5014, 0.2666, 0.6732], ["Ta", 0.3447, 0.2953, 0.6608], ["O", 0.6537, 0.8323, 0.6358], ["O", 0.869, 0.0065, 0.6819], ["O", 0.0243, 0.5012, 0.8612], ["O", 0.8158, 0.6751, 0.6332], ["Ta", 0.5129, 0.5251, 0.919], ["Sc", 0.6466, 0.0834, 0.8791], ["Ta", 0.655, 0.8447, 0.7794], ["O", 0.6795, 0.9757, 0.7469], ["O", 0.1658, 0.3165, 0.634], ["O", 0.0038, 0.0077, 0.9639], ["O", 0.5794, 0.6024, 0.8758], ["O", 0.6615, 0.7209, 0.8123], ["O", 0.8525, 0.5163, 0.6756], ["O", 0.3365, 0.3427, 0.9128], ["Sc", 0.1685, 0.654, 0.9364], ["O", 0.1642, 0.0188, 0.9165], ["Sc", 0.6246, 0.1779, 0.661], ["O", 0.1684, 0.1929, 0.6807], ["Sc", 0.034, 0.7037, 0.8347], ["O", 0.3164, 0.8265, 0.9144], ["O", 0.1673, 0.3124, 0.9642], ["Ta", 0.8592, 0.3701, 0.7815], ["O", 0.1491, 0.8194, 0.6316], ["O", 0.5034, 0.003, 0.965], ["O", 0.6776, 0.9944, 0.9143], ["O", 0.8502, 0.8616, 0.918], ["Sc", 0.4852, 0.8534, 0.9382], ["Ta", 0.5763, 0.0542, 0.7285], ["O", 0.8418, 0.654, 0.9638], ["O", 0.5067, 0.9953, 0.6324], ["Ta", 0.8748, 0.4249, 0.7106], ["O", 0.6769, 0.342, 0.6317], ["O", 0.0239, 0.5337, 0.6337], ["O", 0.0073, 0.5431, 0.8055], ["O", 0.0046, 0.1753, 0.9152], ["O", 0.3385, 0.567, 0.7358], ["O", 0.0999, 0.1246, 0.8142], ["O", 0.3976, 0.8878, 0.7343], ["O", 0.6894, 0.2063, 0.7649], ["O", 0.844, 0.1519, 0.9649], ["O", 0.5532, 0.9021, 0.8528], ["Ta", 0.8224, 0.478, 0.9361], ["Ta", 0.5537, 0.3126, 0.7638], ["O", 0.1048, 0.8691, 0.8078], ["O", 0.8494, 0.667, 0.8505], ["O", 0.5488, 0.9895, 0.6857], ["O", 0.4906, 0.4285, 0.7455], ["O", 0.6919, 0.3486, 0.9647], ["Sc", 0.6576, 0.4946, 0.6628], ["O", 0.9907, 0.324, 0.6868], ["O", 0.6797, 0.8586, 0.9644], ["O", 0.7402, 0.4467, 0.7311]]}, "definitions": "The barrier for holes is the channel's valence edge less the insulator's, and that for electrons is the insulator's conduction edge less the channel's. By our own rule, the glass's valence edge passes over one filled level for every 20 anions, which in oxides usually puts it 0.2 to 0.7 eV under the highest, and with nitrogen can put it further. Its conduction edge passes over up to as many empty levels that are spread over fewer than ten atoms.", "run_times": ["r²SCAN and HSE06 on the channel's crystal (8 atoms): 8 s on 16 vCPUs (Intel Xeon).", "melt, quench and vibrations of the glass with PET-MAD, 6 runs (96 atoms): 1,505 to 1,688 s each on 4 vCPUs (AMD EPYC).", "r²SCAN relaxation of the glass in the DFT code, 6 runs (96 atoms): 323 to 549 s each on 16 vCPUs (Intel Xeon).", "levels of the glass in the DFT code, once with HSE06 and twice with dielectric-dependent PBE0, 6 runs (96 atoms): 288 to 812 s each on 16 vCPUs (Intel Xeon).", "melt and quench of the insulator on the channel with PET-MAD, 10 runs (276 atoms): 730 to 1,356 s each on 16 vCPUs (AMD EPYC, Intel Xeon).", "r²SCAN relaxation of the stack in the DFT code, 10 runs (372 atoms): 285 to 826 s each on 16 vCPUs (AMD EPYC, Intel Xeon)."]}